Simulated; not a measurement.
{"formula": "SmS", "space_group": "Fm-3m", "property": "sound speeds, the Debye temperature, and rough estimates of the thermal conductivity", "method": {"name": "Christoffel's equation for sound, starting from the crystal as relaxed in r²SCAN", "program": "dft", "in_general": "The elastic constants, from strained cells in the ground state's own method, give the speeds and the Debye temperature. Cahill's model gives the conductivity of a glass, and Slack's formula a rough one for the crystal, with no scattering calculated and the anharmonicity guessed from Poisson's ratio. In our test on 51 measured crystals, with r²SCAN's elastic constants, Slack's was typically off by a factor of 2.6, either way. The ground state's own program gives the stresses. Our own scripts fit the elastic constants to them, and apply the published formulas.", "caveats": ["The ground state's runs didn't search the filling of the open d or f shell, so a state of lower energy, perhaps with a gap, may have been missed.", "Its ground states have the 4f electrons of Sm in the valence, without multiplets, so a moment is a spin moment alone. The real Sm²⁺ ion has no moment in its ground state, since its orbital moment cancels its spin. So the magnetic order here isn't real, though in our tests with r²SCAN+U it moved the gap by 0.5 eV."]}, "structure": {"cell": {"a": 5.842}, "sites": [["Sm", "4a", 0, 0, 0], ["S", "4b", 0.5, 0.5, 0.5]], "relaxed_in": "r²SCAN", "starting_structure": "a measured one from the Crystallography Open Database"}, "values": {"longitudinal_sound_speed_of_a_polycrystal_in_km/s": null, "shear_sound_speed_of_a_polycrystal_in_km/s": null, "Debye_mean_of_the_sound_speeds_in_km/s": null, "highest_sound_speed_in_any_direction_in_km/s": null, "lowest_sound_speed_in_any_direction_in_km/s": null, "acoustic_impedance_of_a_polycrystal_in_MRayl": null, "Debye_temperature_from_the_elastic_constants_in_K": null, "least_lattice_thermal_conductivity_at_300_K_by_Cahill's_model_in_W/(m_K)": null, "lattice_thermal_conductivity_at_300_K_by_Slack's_formula_in_W/(m_K)": null}, "notes_on_the_results": {"notes": ["Sound, from the elastic constants by the DFT code's r²SCAN: not settled. The energy jumps in a strained cell, as it does where the electrons end in another state, so the stresses give no reliable elastic constants."]}, "run_times": {"this_calculation": ["r²SCAN relaxation in a fixed cell for the elastic constants, 3 runs (2 atoms, 20×20×20 k-mesh, spin-polarised, 1 step): 12 to 56 s each on 16 vCPUs, summing to 1.8 min."]}}